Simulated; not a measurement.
{"formula": "K3Lu(PO4)2", "space_group": "P2_1/m", "property": "spin–orbit splittings at the band edges", "method": {"name": "r²SCAN with spin–orbit coupling", "program": "dft", "known_error": "In our tests on 11 semiconductors with no atom heavier than tellurium, r²SCAN's split-off energies were typically 5% under the measured ones (in Carrier and Wei, arXiv:cond-mat/0403409), while its gaps are usually too narrow, and its spin splittings have had only one test against measurement (Sakano et al., arXiv:1205.3005)."}, "notes": ["The bands, and so the gap, were made self-consistent with spin–orbit coupling, with no atom moved.", "The crystal has an inversion, which with time reversal keeps every level twofold, so no band's spins are split.", "r²SCAN puts lutetium's filled 4f level too high, so it may form the valence top here or mix into it, where a real crystal's doesn't.", "Coordinates of k are in the reciprocal axes of the conventional cell.", "The remaining notes are on the crystal's structure and ground state.", "The gap in r²SCAN is typically 20 to 30% too narrow, by our tests."], "values": {"r²SCAN_gap_without_the_coupling_eV": 6.01, "r²SCAN_gap_with_the_coupling_eV": 6.01, "valence_top_at": "near k = (0.46, 0, −0.21)", "conduction_bottom_at": "Γ", "valence_spin_splitting_meV": 0, "valence_spin_splitting_coefficient_α_eV_Å": 0, "conduction_spin_splitting_meV": 0, "conduction_spin_splitting_coefficient_α_eV_Å": 0}, "structure": {"cell": {"a": 7.359, "b": 5.597, "c": 9.274, "beta": 90.89}, "sites": [["K", "2e", 0.0029, 0.25, 0.1915], ["K", "2e", 0.2962, 0.25, 0.9202], ["K", "2e", 0.8644, 0.25, 0.5862], ["Lu", "2e", 0.5078, 0.25, 0.2871], ["P", "2e", 0.3173, 0.25, 0.5726], ["P", "2e", 0.726, 0.25, 0.9077], ["O", "2e", 0.2122, 0.25, 0.4269], ["O", "2e", 0.519, 0.25, 0.5335], ["O", "2e", 0.6672, 0.25, 0.067], ["O", "2e", 0.9326, 0.25, 0.8962], ["O", "4f", 0.2693, 0.0254, 0.662], ["O", "4f", 0.3519, 0.525, 0.1686]], "relaxed_in": "r²SCAN", "starting_structure": "a calculated one from the Materials Project"}, "ground_state": {"method": "r²SCAN", "program": "dft", "energy_above_hull_meV_per_atom": 0, "magnetic_order": "none"}, "notes_on_the_results": {"notes": ["Without the coupling, neither edge is a threefold level that lies clear of the other bands, so no split-off energy is given."]}, "run_times": {"this_property": ["r²SCAN+SOC single point with band energies (28 atoms, 24 k-points, with a search for the band edges over many further k-points): 31 s on 16 vCPUs (AMD EPYC)."]}}